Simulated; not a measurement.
{"material": "amorphous Sn₆₂In₂₁Ga₁₇ oxide", "nominal_atomic_percent": {"Ga": 6.05, "In": 7.47, "O": 64.41, "Sn": 22.06}, "how_its_cells_were_made": "The learned potential PET-MAD-S 1.6 cooled 6 melts of about 102 atoms (starting temperature 3200 to 3600 K) at 70 to 78 K/ps, with its pressure corrected to DFT's, to 45% of their starting temperature, and then to 300 K in a few ps. VASP, in r²SCAN+rVV10 without spin, then relaxed each glass's atoms and volume at 0 K. Springs kept the hot anions from pairing. So fast a quench leaves more disorder than a real glass has, and the composition may really crystallise or unmix.", "cell": "Number 5 of 5. One cell's values scatter about the glass's.", "atoms_in_the_cell": {"Ga": 7, "In": 7, "O": 65, "Sn": 22}, "structure": {"method": "A learned potential's quench, last relaxed in r²SCAN+rVV10 by our DFT code.", "cubic_cell_side_angstrom": 10.83, "positions_angstrom": {"Ga": [[0.5, 4.29, 1.66], [2.43, 10.59, 0.38], [8.91, 3.16, 4.15], [10.24, 7.58, 6.93], [9.65, 6.34, 9.81], [8.29, 5.47, 1.96], [5.09, 6.32, 5.86]], "In": [[4.38, 1.35, 9.8], [10.16, 3.75, 6.95], [7.31, 0.23, 10.19], [2.95, 8.21, 2.95], [1.39, 2.67, 9.49], [5.47, 6.27, 2.34], [5.85, 2.62, 1.74]], "O": [[4.32, 5.59, 0.63], [8.91, 2.1, 7.97], [8.93, 5.27, 3.78], [1.23, 7.01, 7.52], [1.5, 5.27, 5.1], [2.27, 7.27, 1.21], [4.98, 3.15, 10.7], [4.25, 0.54, 6.09], [6.2, 1.18, 8.73], [1.77, 3.52, 2.85], [6.76, 9.86, 2.87], [7.8, 2.21, 0.44], [3.47, 5.04, 8.9], [1.25, 3.9, 7.68], [8.91, 10.59, 0.76], [1.42, 4.34, 0.1], [9.41, 7.82, 0.55], [8.22, 10.12, 8.36], [1.09, 9.52, 10.47], [0.6, 1.24, 7.78], [9.45, 10.73, 5.58], [4.79, 8.33, 1.51], [6.56, 9.42, 5.86], [10.34, 2.29, 10.6], [2.75, 9.82, 7.4], [6.86, 9.12, 10.76], [6.23, 6.12, 4.45], [6.72, 4.52, 1.87], [0.19, 6.03, 2.32], [3.65, 6.29, 3.43], [8.24, 1.6, 3.31], [0.02, 9.26, 7.7], [9.09, 5.11, 0.34], [8.99, 7.34, 8.44], [5.26, 1.2, 3.31], [2.92, 10.33, 2.11], [4.23, 9.3, 4.17], [3.86, 10.09, 10.1], [10.51, 2.82, 5.05], [5.55, 8.94, 8.21], [9.89, 3.34, 2.34], [7.43, 7.08, 2.15], [4.78, 3.62, 3.61], [0.24, 8.01, 5.14], [9.76, 4.67, 8.8], [8.12, 3.81, 5.84], [1.37, 0.22, 5.08], [3.23, 7.59, 9.48], [6.13, 6.69, 9.81], [0.63, 6.85, 10.04], [5.58, 0.67, 0.79], [0.13, 0.73, 2.79], [3.85, 7.52, 6.35], [3.85, 4.95, 5.97], [2.43, 1.53, 0.07], [9.95, 5.76, 6.12], [9.04, 9.41, 3.39], [0.87, 8.75, 2.77], [6.91, 1.35, 5.59], [3.09, 2.0, 8.31], [8.56, 7.85, 5.98], [5.36, 3.22, 6.64], [2.73, 2.49, 5.17], [7.04, 3.94, 8.92], [6.57, 6.39, 7.04]], "Sn": [[0.47, 8.01, 0.94], [2.38, 5.44, 7.17], [3.09, 4.51, 4.11], [7.9, 5.9, 5.56], [4.55, 9.38, 6.26], [5.03, 8.38, 10.18], [10.8, 6.22, 4.28], [7.36, 8.33, 7.6], [2.39, 0.92, 6.82], [4.98, 2.12, 5.04], [6.97, 2.45, 7.38], [8.75, 3.44, 9.97], [5.39, 4.87, 9.82], [2.57, 5.96, 10.56], [1.15, 1.95, 4.0], [4.91, 10.3, 2.36], [1.73, 8.65, 8.66], [8.03, 8.89, 1.59], [9.79, 0.15, 7.55], [9.45, 1.49, 1.57], [7.64, 10.6, 4.54], [10.79, 9.83, 4.2]]}}, "density": {"method": "The volume that VASP's r²SCAN+rVV10 gave after the learned potential's quench.", "known_error": "It was 4% from the measured density (root mean square) in 45 oxide glasses and dense films.", "g_per_cm3": 6.46}, "thermal_conductivity": {"method": "Calculated by the harmonic theory of Allen and Feldman, in r²SCAN+rVV10 without spin, by our plane-wave PAW DFT code. That relaxed the cell's atoms again at its volume, to 0.003 eV/Å, and found its force constants by perturbation theory, at 500 eV and Γ. They were interpolated to 4×4×4 wavevectors, with the long-ranged forces of the Born charges. A mode's diffusivity sums its couplings to the others by the heat flux, and we gave that sum's delta function a Gaussian's standard deviation of 1.1 meV, which is four spacings of the lower half of the modes. The modes have Bose–Einstein statistics, and the structure is frozen at every temperature. Anharmonicity, the long free paths of sound waves, any electrons' heat and a film's interfaces are left out.", "known_error": "It usually reads low, and it failed its check on films. For about 55 bulk oxide glasses at room temperature, it gave a median 0.8 of the measured value, and 0.65 to 1.1 for eight in ten. About a quarter of those were measured as diffusivities, which we multiplied by our own heat capacities. For 19 oxide and nitride films the median was 0.8 too, but that range was 0.5 to 1.6, and it predicted the changes between one laboratory's films no better than assuming none. In–Zn and In–Ga–Zn oxides read 0.45 to 0.75, and no oxide of Hf or Zr could be checked. Other temperatures are nearly unchecked, and the cold values can be much lower still, as Si₃N₄'s was at 100 K.", "at_300_k_w_per_m_k": 0.833, "along_x_y_and_z_at_300_k_w_per_m_k": [0.855, 0.833, 0.813], "by_temperature_w_per_m_k": {"100 K": 0.458, "150 K": 0.609, "200 K": 0.712, "250 K": 0.783, "300 K": 0.833, "400 K": 0.895, "500 K": 0.929, "600 K": 0.949}}, "dielectric_response": {"method": "Perturbation theory in r²SCAN+rVV10 by our DFT code, on a shifted 2×2×2 mesh, with the ions' part from the harmonic modes at Γ. One soft mode can dominate that part in a cell.", "known_error": "These weren't themselves checked against measurements. In 356 oxide cells both constants were a median 2% above those of a method in VASP, whose static constant erred by about 25% against measured oxides. That one was 1.6 to 1.8 times too high for five of nine films with much La or Zr, and only 0.4 to 0.6 of the four highest measured constants, those of Nb₂O₅, SrTa₂O₆, LaLuO₃ and a bismuth borate.", "electronic_dielectric_constant": 4.25, "static_dielectric_constant": 13.8, "mean_born_charges_e": {"Ga": 2.99, "In": 3.4, "O": -2.07, "Sn": 4.09}}, "notes_on_the_results": {"remarks": ["One melt gave no relaxation. The relaxation stalled."]}, "run_times": ["r²SCAN+rVV10 relaxation, perturbation theory with a field and Allen–Feldman sums in our DFT code (101 atoms): 813 s on 16 vCPUs (AMD EPYC)."]}